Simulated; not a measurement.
{"formula": "ZnGa2S4", "space_group": "I-4", "property": "the gap in a hybrid made for molecules, with unscreened exchange at long range", "method": {"name": "a long-range corrected hybrid, starting from the crystal as relaxed in r²SCAN", "program": "dft", "settings": {"hybrid": "LC-wPBE"}, "run_in": "LC-ωPBE", "as_run": ["The DFT code calculated the crystal as relaxed in r²SCAN, with no atom moved, in LC-ωPBE, which has no exact exchange at short range and 100% at long range, on PBE."], "in_general": "CAM-B3LYP (Yanai et al., 2004) and LC-ωPBE (Vydrov and Scuseria, 2006) lack a crystal's screening. Spin–orbit coupling and zero-point motion are left out. Allowing for those, in our tests CAM-B3LYP's gaps were 1 to 3 eV too wide in semiconductors and main-group oxides, and LC-ωPBE's 4 to 5, reaching 5 and 7 with partly filled d shells. CAM-B3LYP was within about 1 eV in alkali halides and alkaline-earth fluorides. The DFT code gives the levels and the moments. Our own scripts find the band edges, taking levels between the k-mesh's points from a like hybrid of shorter range."}, "notes": ["The DFT code calculated the crystal as relaxed in r²SCAN, with no atom moved, in LC-ωPBE, which has no exact exchange at short range and 100% at long range, on PBE."], "structure": {"cell": {"a": 5.311, "c": 10.399}, "sites": [["Zn", "2a", 0, 0, 0], ["Ga", "2b", 0, 0, 0.5], ["Ga", "2c", 0, 0.5, 0.25], ["S", "8g", 0.241, 0.2503, 0.6301]], "relaxed_in": "r²SCAN", "starting_structure": "a calculated one from the Materials Project"}, "values": {"band_gap_by_LC-ωPBE_in_eV": 8.51}, "notes_on_the_results": {"notes": ["Band gap (LC-ωPBE): 8.51 eV, direct, at Γ. r²SCAN's own gap is 2.93 eV, and direct."]}, "run_times": {"this_calculation": ["LC-ωPBE single point (7 atoms, 75 k-points): 26 s on 16 vCPUs (Intel Xeon).", "The DFT code, double-range-separated hybrid single point with band energies (7 atoms, 75 k-points, bands at 5 k-points): 97 s on 16 vCPUs (AMD EPYC).", "Together these used 33 vCPU-minutes."]}}